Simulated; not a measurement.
{"formula": "Sr(XeF2)3(PF6)2", "space_group": "C2/m", "property": "refractive index and optical absorption", "method": {"name": "r²SCAN+rVV10 by independent particles, moved to HSE06's gap, without excitons, local fields, phonons or spin–orbit coupling", "program": "dft", "known_error": "In our tests on 54 crystals with direct gaps over 1.2 eV, it missed the refractive index measured below the gap by 3% on average, while Abbe numbers were about a quarter too high, and absorption near the edge was often only half the measured."}, "notes": ["Local fields would lower the index and the absorption most for light polarised perpendicular to its layers. In our tests on four layered semiconductors, that index less the one within the layers was 0.2 to 0.6 too high, so a large birefringence may be half the real one, and a small one many times too small or of the wrong sign. If p, d or f levels of Xe form a band edge, spin–orbit coupling mixes them, which can brighten a weak or forbidden transition, though not one that parity forbids.", "The onsets rest on HSE06's gap, which is too narrow in such halides, and leave out excitons, which lower a real edge and so take back part of that error. In our tests on five, that gap lay from 1.5 eV under the measured edge of absorption to 0.3 above it.", "Coordinates of k are in the reciprocal axes of the conventional cell.", "The remaining notes are on the crystal's structure and ground state.", "The gap of a halide in r²SCAN+rVV10 is typically 25 to 35% too narrow, by our tests.", "With spin–orbit coupling a gap in r²SCAN+rVV10 is usually too narrow, so it needn't be nearer the real one than the gap without."], "caution": "Some of these results are doubtful; see the notes after them.", "structure": {"cell": {"a": 12.171, "b": 11.883, "c": 10.512, "beta": 99.41}, "sites": [["Sr", "4i", 0.2153, 0, 0.7217], ["P", "4e", 0.25, 0.25, 0], ["P", "4i", 0.2958, 0, 0.4048], ["Xe", "2a", 0, 0, 0], ["Xe", "2b", 0, 0.5, 0], ["Xe", "8j", 0.0551, 0.2381, 0.3324], ["F", "4i", 0.0357, 0, 0.8192], ["F", "4i", 0.1826, 0, 0.4769], ["F", "4i", 0.2147, 0, 0.2686], ["F", "4i", 0.3694, 0, 0.55], ["F", "4i", 0.4047, 0, 0.3396], ["F", "4i", 0.4183, 0, 0.8182], ["F", "8j", 0.08, 0.1508, 0.6335], ["F", "8j", 0.132, 0.2389, 0.0496], ["F", "8j", 0.1888, 0.3088, 0.8713], ["F", "8j", 0.1917, 0.32, 0.304], ["F", "8j", 0.2049, 0.3648, 0.5908], ["F", "8j", 0.2304, 0.1252, 0.9301]], "relaxed_in": "r²SCAN+rVV10", "starting_structure": "a measured one from the Crystallography Open Database"}, "values": {"refractive_index_at_long_wavelengths": 1.54, "electronic_permittivity": 2.37, "refractive_index_at_589_nm": 1.56, "refractive_index_at_589_nm_by_polarisation": {"along b": 1.5, "at 31° from c": 1.54, "at 22° from a": 1.63}, "birefringence_at_long_wavelengths": 0.125, "birefringence_at_589_nm": 0.136, "abbe_number": 47, "onset_of_direct_absorption_at_1_per_μm_eV": 5.31, "onset_above_band_gap_eV": 0.28, "onset_of_direct_absorption_at_10_per_μm_eV": 6.76, "direct_absorption_at_589_nm_per_μm": 0, "efficiency_of_an_ideal_solar_cell_0.5_μm_thick_by_direct_absorption_percent": 0.0}, "ground_state": {"method": "r²SCAN+rVV10", "program": "dft", "energy_above_hull_meV_per_atom": 0, "magnetic_order": "none"}, "notes_on_the_results": {"notes": ["Every transition is moved up by 1.26 eV, which makes the least direct gap 5.04 eV, as in HSE06. The band gap in HSE06 is 5.02 eV, and without phonons nothing is absorbed between the two.", "The transition across r²SCAN+rVV10's least direct gap, at the zone-boundary point k = (1, 0, −0.5), is forbidden or nearly so: its Kane energy 2|p|²/m is under 0.01 eV. The first transition at that point whose mean Kane energy is 1 eV or more lies 1.65 eV higher.", "The polarisations' onsets lie close together: their spread, from where one reaches 1 per μm to where all do, is 0.04 eV.", "Up to 12 eV, the mean ε₂, smoothed by 0.1 eV, has peaks of 0.20 at 5.7 eV and 4.6 at 7.6 eV.", "Spin–orbit coupling, which is left out, narrows the least direct gap by 0.23 eV, and may move the onsets by as much.", "The remaining notes are on the crystal's structure and ground state.", "The ground state's band edges weren't searched for again with spin–orbit coupling, so its gap with that may be too wide."]}, "run_times": {"this_property": ["HSE06 single point with band energies (48 atoms, 8 k-points, bands at 4 k-points): 23 s on 32 vCPUs (AMD EPYC).", "r²SCAN+rVV10 single point with independent-particle optics (48 atoms, 24 k-points, 12-point k-mesh for the optics, 334 bands, k·p interpolation between the k-points): 1.8 min on 16 vCPUs (Intel Xeon).", "r²SCAN+rVV10 single point with independent-particle optics (48 atoms, 24 k-points, 1 k-point for the optics, 96 empty bands): 73 s on 16 vCPUs (Intel Xeon).", "Together these used 61 vCPU-minutes."]}}